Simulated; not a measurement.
{"formula": "CaCO3", "space_group": "R-3c", "property": "the elastic constants, and the bulk, shear and Young's moduli", "method": {"name": "small strains, starting from the crystal as relaxed in revTPSS", "program": "VASP 6.6.1", "run_in": "revTPSS", "as_run": ["VASP strained the relaxed crystal, in revTPSS."], "by_quantity": ["bulk modulus: revTPSS, Hill's mean"], "in_general": "The cell is strained slightly along each independent direction, its atoms are relaxed, and the elastic constants are read from the stresses, in the ground state's own method and magnetic order. The moduli are Hill's means for a dense polycrystal at 0 K. They say how a perfect crystal gives at first, and nothing of when it yields or breaks. Our DFT code, VASP or ABINIT gives the forces and stresses, and our own scripts fit the constants to them. Outside our DFT code they also relax the atoms, and they correct VASP's stress for its cutoff."}, "notes": ["VASP strained the relaxed crystal, in revTPSS."], "structure": {"cell": {"a": 5.022, "c": 17.144}, "sites": [["Ca", "6b", 0, 0, 0], ["C", "6a", 0, 0, 0.25], ["O", "18e", 0.2578, 0, 0.25]], "relaxed_in": "revTPSS", "starting_structure": "a measured one from the Crystallography Open Database"}, "values": {"bulk_modulus_in_GPa": 75, "shear_modulus_in_GPa": 32, "Young's_modulus_in_GPa": 84}, "notes_on_the_results": {"notes": ["Elastic constants in GPa (atoms relaxed under strains of about 1%, x along a and y in the plane of a and b): C₁₁ = 148, C₁₂ = 58.7, C₁₃ = 54.3, C₃₃ = 81.4, C₄₄ = 33.4, C₁₄ = 19.0.", "A polycrystal, by Hill's mean: bulk modulus 75.4 GPa, shear modulus 31.9 GPa, Young's modulus 83.8 GPa, Poisson's ratio 0.31."]}, "run_times": {"this_calculation": ["The learned potential PET-OMat, finite-difference Hessian to precondition DFT's relaxation, 5 runs (10 atoms): 7 to 10 s each on 4 vCPUs (Intel Xeon), summing to 44 s.", "VASP, revTPSS relaxation in a fixed cell for the elastic constants, 5 runs (10 atoms, 196 k-points): from 24 s (1 step) to 3.1 min (3 steps) on 16 vCPUs, summing to 10 min.", "Together these used 2.8 vCPU-hours."]}}